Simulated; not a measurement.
{"formula": "Si(NH3)2F4", "space_group": "P2_1/c", "property": "relaxed structure and formation energy", "method": {"name": "r²SCAN+rVV10", "program": "dft", "known_error": "On molecular and organic crystals with hydrogen in our tests, none with a Hubbard U, it put 14 formation energies 0.1 eV per atom below their measured enthalpies, and made volumes 5% too small, on average. Its competing phases and elements may have used any of our builds. Put on one zero, their energies agreed within 0.13 meV per atom in nine of ten, but about one magnetic run in fifty ended in another state."}, "notes": ["A learned potential took the relaxation's first steps, and DFT finished it. No distortion of lower symmetry was looked for, except any that an order of spins or orbitals brings, so the crystal may be unstable against one.", "The hull is built from a list of measured and predicted phases of these elements, in the same method. Most of those were relaxed by a learned potential and then loosely by DFT, which in a few left the potential's cell as it was.", "The formation energy leaves out zero-point energy, which matters with so much hydrogen, and in our tests those of compounds rich in N–H bonds lay 0.06 to 0.19 eV per atom below their measured enthalpies.", "The cohesive energy is relative to free atoms, and not to free molecules.", "A label such as H1 counts that element's sites, in the structure's order.", "Our list of phases has no other structure of this formula, so none was compared.", "In a crystal of molecules, the gap in r²SCAN+rVV10 was typically 35 to 45% narrower than by G₀W₀ in our tests."], "values": {"formation_energy_eV_per_atom": -1.666, "energy_above_hull_meV_per_atom": 0, "cohesive_energy_eV_per_atom": 4.13, "band_gap_eV": 7.47, "gap_is_direct": true, "least_direct_gap_eV": 7.47, "density_g_per_cm3": 2.06, "volume_Å3_per_atom": 8.57, "magnetic_order": "none", "dimensions_of_bonding": 0, "is_polar": false, "nearest_neighbours_Å": {"N–H": 1.02, "Si–F": 1.68}, "neighbours": {"Si": "4 F (2 at 1.68 and 2 at 1.69 Å) and 2 N at 1.90 Å [SiF₄N₂ octahedron]", "N": "3 H at 1.02 Å and 1 Si at 1.90 Å", "H1, H2 and H3": "1 N at 1.02 Å, facing 1 F at 1.86 to 1.93 Å (N–H···F 158 to 163°)", "F1 and F2": "1 Si at 1.68 to 1.69 Å"}, "lowest_mixture_of_other_formulas": [{"formula": "NH4Si(NH3)F5", "space_group": "Pc", "share_of_atoms": 0.879, "formation_energy_eV_per_atom": -1.723, "structure_is_from": "the Materials Project"}, {"formula": "Si(NH3)2F4·2NH3", "space_group": "Cmce", "share_of_atoms": 0.077, "formation_energy_eV_per_atom": -1.173, "structure_is_from": "the Materials Project"}, {"formula": "Si2N3H", "space_group": "Cmc2_1", "share_of_atoms": 0.044, "formation_energy_eV_per_atom": -1.14, "structure_is_from": "Alexandria"}], "energy_above_that_mixture_meV_per_atom": -11}, "structure": {"cell": {"a": 4.963, "b": 7.276, "c": 6.227, "beta": 97.62}, "sites": [["Si", "2a", 0, 0, 0], ["N", "4e", 0.2415, 0.0401, 0.2579], ["H", "4e", 0.2071, 0.5577, 0.8688], ["H", "4e", 0.2175, 0.1673, 0.3216], ["H", "4e", 0.4382, 0.0265, 0.2281], ["F", "4e", 0.1152, 0.7173, 0.4976], ["F", "4e", 0.2422, 0.0691, 0.8502]], "relaxed_in": "r²SCAN+rVV10", "before_relaxation": {"source": "a calculated one from the Materials Project", "space_group": "P2_1/c", "cell": {"a": 5.119, "b": 7.219, "c": 6.9, "beta": 92.12}, "sites": [["Si", "2a", 0, 0, 0], ["N", "4e", 0.2211, 0.0303, 0.2281], ["H", "4e", 0.1787, 0.5687, 0.8299], ["H", "4e", 0.1995, 0.1589, 0.2897], ["H", "4e", 0.4151, 0.0137, 0.1966], ["F", "4e", 0.1091, 0.7222, 0.4834], ["F", "4e", 0.2479, 0.0751, 0.8582]]}}, "notes_on_the_results": {"notes": ["The strongest bonds, judged by their lengths, form separate SiN₂H₆F₄ groups, and the shortest contact between those is H–F at 1.86 Å. Between atoms other than H it is N–F at 2.85 Å.", "The formation energy is relative to diamond Si, N₂ molecules, H₂ molecules and F₂ molecules.", "No moments survive from a start with parallel spins.", "The band gap is direct, at Γ."]}, "run_times": {"relaxation_and_ground_state": ["r²SCAN+rVV10 single point (26 atoms, 40 k-points, spin-polarised): 6 s on 16 vCPUs (AMD EPYC).", "r²SCAN+rVV10 relaxation, 3 runs (26 atoms): from 6 s (40 k-points, 2 steps) to 12 s (40 k-points, 11 steps) on 16 vCPUs (AMD EPYC), summing to 26 s.", "r²SCAN+rVV10 single point with band energies (26 atoms, 40 k-points, bands at 100 k-points): 8 s on 16 vCPUs (AMD EPYC).", "r²SCAN+rVV10 single point with band energies (26 atoms, 40 k-points, bands at 5 k-points): 7 s on 4 vCPUs (AMD EPYC).", "Together these used 11 vCPU-minutes."]}}